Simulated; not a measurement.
{"formula": "NiCu8Au2", "space_group": "C2/m", "property": "plasma frequency and Fermi velocity", "method": {"name": "r²SCAN", "program": "The DFT code and BoltzTraP2 26.3.1", "known_error": "In our tests on 28 metals, its plasma frequencies missed the measured ones by 13% in the median and were mostly too high, most of all in the magnets Fe and FeSn, at 1.7 and 2.6 times the measured."}, "notes": ["BoltzTraP2 interpolated the bands from 3128 irreducible k-points. The sums over the Fermi surface are at 300 K, without spin–orbit coupling. The plasma frequency is Drude's, unscreened. All electrons are taken to have one mean free path λ, which isn't calculated. Correlations that make electrons heavier are left out."], "structure": {"cell": {"a": 13.313, "b": 3.689, "c": 5.851, "beta": 106.28}, "sites": [["Ni", "2a", 0, 0, 0], ["Cu", "4i", 0.0834, 0, 0.4435], ["Cu", "4i", 0.1703, 0, 0.9055], ["Cu", "4i", 0.3712, 0, 0.8335], ["Cu", "4i", 0.4609, 0, 0.2703], ["Au", "4i", 0.276, 0, 0.3486]], "relaxed_in": "r²SCAN", "starting_structure": "a calculated one from the Alexandria database"}, "values": {"plasma_frequency_eV": 6.73, "rms_fermi_velocity_1e5_m_per_s": 7.96, "resistivity_times_mean_free_path_1e-16_ohm_m2": 8.93, "lowest_plasma_frequency_eV": 6.69, "highest_plasma_frequency_eV": 6.8, "resistivity_times_mean_free_path_along_best_axis_1e-16_ohm_m2": 8.79, "resistivity_times_mean_free_path_along_worst_axis_1e-16_ohm_m2": 9.06}, "ground_state": {"method": "r²SCAN", "program": "dft", "energy_above_hull_meV_per_atom": 38, "magnetic_order": "none"}, "notes_on_the_results": {"notes": ["The plasma frequency is 6.80 eV at 2° from a, 6.70 along b and 6.69 at 2° from the normal to the ab plane, with a root mean square of 6.73. On their own k-mesh, these sums have 0.34 states per eV and atom at the Fermi level.", "The resistivity times λ is 8.79 × 10⁻¹⁶ Ω m² at 19° from [10−1], 8.93 at 24° from [101] and 9.06 along b, with a harmonic mean of 8.93."]}, "run_times": {"this_property": ["r²SCAN single point with band energies, 11 runs (11 atoms, 360 k-points): from 16 s (bands at 168 k-points) to 43 s (bands at 782 k-points) on 16 vCPUs, summing to 4.9 min.", "BoltzTraP2, band interpolation and Boltzmann transport, 4 runs (11 atoms, 5 bands): from 8 s (168 irreducible k-points) to 69 s (3,128 irreducible k-points) on 4 vCPUs (AMD EPYC), summing to 99 s.", "Together these used 85 vCPU-minutes."]}}